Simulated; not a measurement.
{"series": "Core levels after adsorption of MeSH on monoclinic HfO₂(-111)", "what_changes": "how the surface is ended", "about": "These values are gathered from the members' own records, and the series may have further members that aren't given here. A pair of members is compared in the methods that have both. The methods disagree on it if two put it in opposite orders, each by more than any stated margin, and it's otherwise too close to tell if one is within that margin. Signs are counted likewise. A percentage is null where the mean size is within the margin. Agreement between methods doesn't show that they're right.", "quantities": [{"quantity": "S 2p3/2 binding energy from the clean face's vacuum level, in eV", "methods_and_checks": ["Plane-wave PAW DFT in VASP 6.6.1, as the difference of total energies with and without a core hole, corrected on a surface for the hole's periodic images. Each functional takes the same structure, which r²SCAN+rVV10 in our DFT code relaxed, mostly from a learned potential's proposal. Each element's binding energies are tied to one measured line, so the functionals' agreement on their size shows little, and it's their changes between members that test them. The runs have a frozen core, and on our test molecules r²SCAN's 2p shifts of Al, Si, P and S were on average 6 to 7% larger than all-electron PySCF's, by up to 0.6 eV, and some metals' were off by as large a share or more. A small shift whose initial- and final-state parts nearly cancel can be off by a larger one. A member with unlike atoms of an element gives the sort that its note names. Unless the quantity names an element, that atom can be of another element from one member to the next, as the one that binds comes first. Outside metals each face has its own zero, its vacuum level, so a change of binding energy between faces includes that of their potentials, and spectra wouldn't show it as it stands. Members can differ in their site and coverage, and their own records have the known errors."], "members": [{"member": "bare monoclinic HfO₂(-111)", "note": "2p3/2 of S in MeSH, bonded to H and C, and to Hf of the surface; its sort is unchecked against measurements", "r²SCAN": 168.66, "HSE06": 168.73, "PBEsol": 168.66}, {"member": "fluorinated monoclinic HfO₂(-111), with 18.3 F per nm²", "note": "2p3/2 of S in MeSH, bonded to H and C, and to Hf of the surface; its sort is unchecked against measurements", "r²SCAN": 170.04, "HSE06": 170.1, "PBEsol": 170.0}, {"member": "hydroxylated monoclinic HfO₂(-111), with 2.3 terminal OH and 2.3 bridging OH per nm²", "note": "2p3/2 of S in MeSH, bonded to H and C, and to Hf of the surface; its sort is unchecked against measurements", "r²SCAN": 168.41, "HSE06": 168.48, "PBEsol": 168.39}], "agreement": {"margin": 0.1, "all methods": {"on_each_member's_sign": {"agree": 3, "disagree": 0}, "on_each_pair's_order": {"agree": 3, "disagree": 0}}, "HSE06 against r²SCAN": {"on_each_member's_sign": {"agree": 3, "disagree": 0}, "on_each_pair's_order": {"agree": 3, "disagree": 0}, "mean_difference": 0.0667, "mean_absolute_difference_as_percent_of_the_mean_size": 0.0, "mean_absolute_difference_in_changes_between_members_as_percent_of_their_mean_size": 0.6}, "PBEsol against r²SCAN": {"on_each_member's_sign": {"agree": 3, "disagree": 0}, "on_each_pair's_order": {"agree": 3, "disagree": 0}, "mean_difference": -0.02, "mean_absolute_difference_as_percent_of_the_mean_size": 0.0, "mean_absolute_difference_in_changes_between_members_as_percent_of_their_mean_size": 2.5}}}, {"quantity": "shift from free MeSH's S bonded to H and C, in eV", "methods_and_checks": ["Plane-wave PAW DFT in VASP 6.6.1, as the difference of total energies with and without a core hole, corrected on a surface for the hole's periodic images. Each functional takes the same structure, which r²SCAN+rVV10 in our DFT code relaxed, mostly from a learned potential's proposal. Each element's binding energies are tied to one measured line, so the functionals' agreement on their size shows little, and it's their changes between members that test them. The runs have a frozen core, and on our test molecules r²SCAN's 2p shifts of Al, Si, P and S were on average 6 to 7% larger than all-electron PySCF's, by up to 0.6 eV, and some metals' were off by as large a share or more. A small shift whose initial- and final-state parts nearly cancel can be off by a larger one. A member with unlike atoms of an element gives the sort that its note names. Unless the quantity names an element, that atom can be of another element from one member to the next, as the one that binds comes first. Outside metals each face has its own zero, its vacuum level, so a change of binding energy between faces includes that of their potentials, and spectra wouldn't show it as it stands. Members can differ in their site and coverage, and their own records have the known errors."], "members": [{"member": "bare monoclinic HfO₂(-111)", "note": "2p3/2 of S in MeSH, bonded to H and C, and to Hf of the surface; counted from free MeSH's S bonded to H and C; its sort is unchecked against measurements", "r²SCAN": -0.79, "HSE06": -0.75, "PBEsol": -0.85}, {"member": "fluorinated monoclinic HfO₂(-111), with 18.3 F per nm²", "note": "2p3/2 of S in MeSH, bonded to H and C, and to Hf of the surface; counted from free MeSH's S bonded to H and C; its sort is unchecked against measurements", "r²SCAN": 0.58, "HSE06": 0.62, "PBEsol": 0.5}, {"member": "hydroxylated monoclinic HfO₂(-111), with 2.3 terminal OH and 2.3 bridging OH per nm²", "note": "2p3/2 of S in MeSH, bonded to H and C, and to Hf of the surface; counted from free MeSH's S bonded to H and C; its sort is unchecked against measurements", "r²SCAN": -1.05, "HSE06": -0.99, "PBEsol": -1.12}], "agreement": {"margin": 0.1, "all methods": {"on_each_member's_sign": {"agree": 3, "disagree": 0}, "on_each_pair's_order": {"agree": 3, "disagree": 0}}, "HSE06 against r²SCAN": {"on_each_member's_sign": {"agree": 3, "disagree": 0}, "on_each_pair's_order": {"agree": 3, "disagree": 0}, "mean_difference": 0.0467, "mean_absolute_difference_as_percent_of_the_mean_size": 5.8, "mean_absolute_difference_in_changes_between_members_as_percent_of_their_mean_size": 1.2}, "PBEsol against r²SCAN": {"on_each_member's_sign": {"agree": 3, "disagree": 0}, "on_each_pair's_order": {"agree": 3, "disagree": 0}, "mean_difference": -0.07, "mean_absolute_difference_as_percent_of_the_mean_size": 8.7, "mean_absolute_difference_in_changes_between_members_as_percent_of_their_mean_size": 1.2}}}, {"quantity": "C 1s binding energy from the clean face's vacuum level, in eV", "methods_and_checks": ["Plane-wave PAW DFT in VASP 6.6.1, as the difference of total energies with and without a core hole, corrected on a surface for the hole's periodic images. Each functional takes the same structure, which r²SCAN+rVV10 in our DFT code relaxed, mostly from a learned potential's proposal. Each element's binding energies are tied to one measured line, so the functionals' agreement on their size shows little, and it's their changes between members that test them. The runs have a frozen core, and on our test molecules r²SCAN's 2p shifts of Al, Si, P and S were on average 6 to 7% larger than all-electron PySCF's, by up to 0.6 eV, and some metals' were off by as large a share or more. A small shift whose initial- and final-state parts nearly cancel can be off by a larger one. A member with unlike atoms of an element gives the sort that its note names. Unless the quantity names an element, that atom can be of another element from one member to the next, as the one that binds comes first. Outside metals each face has its own zero, its vacuum level, so a change of binding energy between faces includes that of their potentials, and spectra wouldn't show it as it stands. Members can differ in their site and coverage, and their own records have the known errors."], "members": [{"member": "bare monoclinic HfO₂(-111)", "note": "1s of C in MeSH, bonded to 3 H and S; its sort is unchecked against measurements", "r²SCAN": 290.96, "HSE06": 291.0, "PBEsol": 290.87}, {"member": "fluorinated monoclinic HfO₂(-111), with 18.3 F per nm²", "note": "1s of C in MeSH, bonded to 3 H and S; its sort is unchecked against measurements", "r²SCAN": 291.54, "HSE06": 291.58, "PBEsol": 291.47}, {"member": "hydroxylated monoclinic HfO₂(-111), with 2.3 terminal OH and 2.3 bridging OH per nm²", "note": "1s of C in MeSH, bonded to 3 H and S; its sort is unchecked against measurements", "r²SCAN": 290.47, "HSE06": 290.51, "PBEsol": 290.39}], "agreement": {"margin": 0.1, "all methods": {"on_each_member's_sign": {"agree": 3, "disagree": 0}, "on_each_pair's_order": {"agree": 3, "disagree": 0}}, "HSE06 against r²SCAN": {"on_each_member's_sign": {"agree": 3, "disagree": 0}, "on_each_pair's_order": {"agree": 3, "disagree": 0}, "mean_difference": 0.04, "mean_absolute_difference_as_percent_of_the_mean_size": 0.0, "mean_absolute_difference_in_changes_between_members_as_percent_of_their_mean_size": 0.0}, "PBEsol against r²SCAN": {"on_each_member's_sign": {"agree": 3, "disagree": 0}, "on_each_pair's_order": {"agree": 3, "disagree": 0}, "mean_difference": -0.08, "mean_absolute_difference_as_percent_of_the_mean_size": 0.0, "mean_absolute_difference_in_changes_between_members_as_percent_of_their_mean_size": 1.9}}}, {"quantity": "shift from free MeSH's C bonded to 3 H and S, in eV", "methods_and_checks": ["Plane-wave PAW DFT in VASP 6.6.1, as the difference of total energies with and without a core hole, corrected on a surface for the hole's periodic images. Each functional takes the same structure, which r²SCAN+rVV10 in our DFT code relaxed, mostly from a learned potential's proposal. Each element's binding energies are tied to one measured line, so the functionals' agreement on their size shows little, and it's their changes between members that test them. The runs have a frozen core, and on our test molecules r²SCAN's 2p shifts of Al, Si, P and S were on average 6 to 7% larger than all-electron PySCF's, by up to 0.6 eV, and some metals' were off by as large a share or more. A small shift whose initial- and final-state parts nearly cancel can be off by a larger one. A member with unlike atoms of an element gives the sort that its note names. Unless the quantity names an element, that atom can be of another element from one member to the next, as the one that binds comes first. Outside metals each face has its own zero, its vacuum level, so a change of binding energy between faces includes that of their potentials, and spectra wouldn't show it as it stands. Members can differ in their site and coverage, and their own records have the known errors."], "members": [{"member": "bare monoclinic HfO₂(-111)", "note": "1s of C in MeSH, bonded to 3 H and S; counted from free MeSH's C bonded to 3 H and S; its sort is unchecked against measurements", "r²SCAN": -0.65, "HSE06": -0.6, "PBEsol": -0.73}, {"member": "fluorinated monoclinic HfO₂(-111), with 18.3 F per nm²", "note": "1s of C in MeSH, bonded to 3 H and S; counted from free MeSH's C bonded to 3 H and S; its sort is unchecked against measurements", "r²SCAN": -0.06, "HSE06": -0.02, "PBEsol": -0.14}, {"member": "hydroxylated monoclinic HfO₂(-111), with 2.3 terminal OH and 2.3 bridging OH per nm²", "note": "1s of C in MeSH, bonded to 3 H and S; counted from free MeSH's C bonded to 3 H and S; its sort is unchecked against measurements", "r²SCAN": -1.13, "HSE06": -1.09, "PBEsol": -1.22}], "agreement": {"margin": 0.1, "all methods": {"on_each_member's_sign": {"agree": 2, "disagree": 0, "too_close_to_tell": 1}, "on_each_pair's_order": {"agree": 3, "disagree": 0}}, "HSE06 against r²SCAN": {"on_each_member's_sign": {"agree": 2, "disagree": 0, "too_close_to_tell": 1}, "on_each_pair's_order": {"agree": 3, "disagree": 0}, "mean_difference": 0.0433, "mean_absolute_difference_as_percent_of_the_mean_size": 7.1, "mean_absolute_difference_in_changes_between_members_as_percent_of_their_mean_size": 0.9}, "PBEsol against r²SCAN": {"on_each_member's_sign": {"agree": 2, "disagree": 0, "too_close_to_tell": 1}, "on_each_pair's_order": {"agree": 3, "disagree": 0}, "mean_difference": -0.0833, "mean_absolute_difference_as_percent_of_the_mean_size": 13.6, "mean_absolute_difference_in_changes_between_members_as_percent_of_their_mean_size": 0.9}}}, {"quantity": "shift from the substrate's own line, of a surface atom that the species has changed, in eV", "methods_and_checks": ["Plane-wave PAW DFT in VASP 6.6.1, as the difference of total energies with and without a core hole, corrected on a surface for the hole's periodic images. Each functional takes the same structure, which r²SCAN+rVV10 in our DFT code relaxed, mostly from a learned potential's proposal. Each element's binding energies are tied to one measured line, so the functionals' agreement on their size shows little, and it's their changes between members that test them. The runs have a frozen core, and on our test molecules r²SCAN's 2p shifts of Al, Si, P and S were on average 6 to 7% larger than all-electron PySCF's, by up to 0.6 eV, and some metals' were off by as large a share or more. A small shift whose initial- and final-state parts nearly cancel can be off by a larger one. A member with unlike atoms of an element gives the sort that its note names. Unless the quantity names an element, that atom can be of another element from one member to the next, as the one that binds comes first. Outside metals each face has its own zero, its vacuum level, so a change of binding energy between faces includes that of their potentials, and spectra wouldn't show it as it stands. Members can differ in their site and coverage, and their own records have the known errors."], "members": [{"member": "bare monoclinic HfO₂(-111)", "note": "4f7/2 of surface Hf bonded to 6 O, and to S of the species; its sort is unchecked against measurements", "r²SCAN": 0.15, "HSE06": 0.18, "PBEsol": 0.14}, {"member": "fluorinated monoclinic HfO₂(-111), with 18.3 F per nm²", "note": "4f7/2 of surface Hf bonded to 3 O and 4 F, and to S of the species; its sort is unchecked against measurements", "r²SCAN": 0.87, "HSE06": 0.91, "PBEsol": 0.84}, {"member": "hydroxylated monoclinic HfO₂(-111), with 2.3 terminal OH and 2.3 bridging OH per nm²", "note": "4f7/2 of surface Hf bonded to 6 O, and to S of the species; its sort is unchecked against measurements", "r²SCAN": 0.11, "HSE06": 0.13, "PBEsol": 0.1}], "agreement": {"margin": 0.1, "all methods": {"on_each_member's_sign": {"agree": 2, "disagree": 0, "too_close_to_tell": 1}, "on_each_pair's_order": {"agree": 2, "disagree": 0, "too_close_to_tell": 1}}, "HSE06 against r²SCAN": {"on_each_member's_sign": {"agree": 3, "disagree": 0}, "on_each_pair's_order": {"agree": 2, "disagree": 0, "too_close_to_tell": 1}, "mean_difference": 0.03, "mean_absolute_difference_as_percent_of_the_mean_size": 8.0, "mean_absolute_difference_in_changes_between_members_as_percent_of_their_mean_size": 2.6}, "PBEsol against r²SCAN": {"on_each_member's_sign": {"agree": 2, "disagree": 0, "too_close_to_tell": 1}, "on_each_pair's_order": {"agree": 2, "disagree": 0, "too_close_to_tell": 1}, "mean_difference": -0.0167, "mean_absolute_difference_as_percent_of_the_mean_size": 4.4, "mean_absolute_difference_in_changes_between_members_as_percent_of_their_mean_size": 2.6}}}]}